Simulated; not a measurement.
{"formula": "C14H12N6S2", "space_group": "P-1", "property": "refractive index and optical absorption", "method": {"name": "r²SCAN+rVV10 by independent particles, moved to HSE06's gap, without excitons, local fields, phonons or spin–orbit coupling", "program": "dft", "known_error": "In our tests on three crystals of molecules or rare-gas atoms the refractive index was 6 to 9% too high, partly because their relaxed cells are denser than the measured ones."}, "notes": ["Local fields, which are strong in a molecule or a molecular ion, would lower the index most along its bonds, and can halve the birefringence.", "The onsets rest on HSE06's gap, which is too narrow in such crystals, and leave out excitons, which lower a real edge and so take back much of that error, or reverse it. In our two tests, that gap lay 0.3 and 0.4 eV above the measured edge of absorption.", "Coordinates of k are in the reciprocal axes of the conventional cell.", "The remaining notes are on the crystal's structure and ground state.", "In a crystal of molecules, the gap in r²SCAN+rVV10 was typically 35 to 45% narrower than by G₀W₀ in our tests."], "values": {"refractive_index_at_long_wavelengths": 1.94, "electronic_permittivity": 3.77, "refractive_index_at_589_nm": 2.06, "refractive_index_at_589_nm_by_polarisation": {"at 42° from a": 1.75, "nearly perpendicular to the ac plane": 2.02, "at 48° from c": 2.37}, "birefringence_at_long_wavelengths": 0.446, "birefringence_at_589_nm": 0.625, "abbe_number": 8.0, "onset_of_direct_absorption_at_1_per_μm_eV": 3.24, "onset_above_band_gap_eV": 0.02, "onset_of_direct_absorption_at_10_per_μm_eV": 3.24, "direct_absorption_at_589_nm_per_μm": 0, "efficiency_of_an_ideal_solar_cell_0.5_μm_thick_by_direct_absorption_percent": 2.0}, "structure": {"cell": {"a": 4.571, "b": 11.23, "c": 14.404, "alpha": 74.45, "beta": 83.4, "gamma": 81.28}, "sites": [["C", "2i", 0.023, 0.2226, 0.1899], ["C", "2i", 0.0426, 0.6481, 0.8374], ["C", "2i", 0.1003, 0.8458, 0.8599], ["C", "2i", 0.125, 0.6344, 0.3326], ["C", "2i", 0.2119, 0.1592, 0.2714], ["C", "2i", 0.2048, 0.8032, 0.5823], ["C", "2i", 0.2833, 0.7832, 0.9326], ["C", "2i", 0.2715, 0.2939, 0.8632], ["C", "2i", 0.2762, 0.1679, 0.8697], ["C", "2i", 0.336, 0.7013, 0.263], ["C", "2i", 0.3394, 0.6539, 0.953], ["C", "2i", 0.3488, 0.8288, 0.2498], ["C", "2i", 0.4519, 0.3263, 0.4958], ["C", "2i", 0.468, 0.3603, 0.7958], ["H", "2i", 0.0517, 0.408, 0.1996], ["H", "2i", 0.0589, 0.9468, 0.8401], ["H", "2i", 0.122, 0.5361, 0.3356], ["H", "2i", 0.1243, 0.1133, 0.9218], ["H", "2i", 0.1193, 0.3394, 0.9103], ["H", "2i", 0.1946, 0.8792, 0.2934], ["H", "2i", 0.2683, 0.4701, 0.5568], ["H", "2i", 0.3259, 0.2242, 0.2939], ["H", "2i", 0.387, 0.8336, 0.9718], ["H", "2i", 0.3761, 0.0859, 0.2529], ["H", "2i", 0.4876, 0.6017, 0.0079], ["H", "2i", 0.4707, 0.4586, 0.7896], ["N", "2i", 0.0531, 0.3108, 0.6112], ["N", "2i", 0.1589, 0.6868, 0.6115], ["N", "2i", 0.2204, 0.5868, 0.9067], ["N", "2i", 0.2418, 0.3815, 0.5497], ["N", "2i", 0.3574, 0.6119, 0.5671], ["N", "2i", 0.4632, 0.1067, 0.8144], ["S", "2i", 0.0039, 0.9255, 0.6233], ["S", "2i", 0.4999, 0.1676, 0.5061]], "relaxed_in": "r²SCAN+rVV10", "starting_structure": "a measured one from the Crystallography Open Database"}, "ground_state": {"method": "r²SCAN+rVV10", "program": "dft", "energy_above_hull_meV_per_atom": 275, "magnetic_order": "none"}, "notes_on_the_results": {"notes": ["Every transition is moved up by 0.75 eV, which makes the least direct gap 3.24 eV, as in HSE06. The band gap in HSE06 is 3.22 eV, and without phonons nothing is absorbed between the two.", "The transition across r²SCAN+rVV10's least direct gap, at a point near k = (0.33, 0.42, −0.08), is allowed: its Kane energy 2|p|²/m is 1.20 eV, as a mean over polarisations.", "The polarisations' onsets lie close together: their spread, from where one reaches 1 per μm to where all do, is 0.08 eV.", "Up to 10 eV, the mean ε₂, smoothed by 0.1 eV, has peaks of 6.5 at 3.4 eV, 1.7 at 4.4 eV and 3.5 at 6.1 eV."]}, "run_times": {"this_property": ["HSE06 single point with band energies (68 atoms, 12 k-points, bands at 8 k-points): 80 s on 32 vCPUs (Intel Xeon).", "r²SCAN+rVV10 single point with independent-particle optics (68 atoms, 30 k-points, 278 bands, k·p interpolation between the k-points): 91 s on 16 vCPUs (Intel Xeon).", "r²SCAN+rVV10 single point with independent-particle optics (68 atoms, 30 k-points, 1 k-point for the optics, 89 empty bands): 76 s on 16 vCPUs (Intel Xeon).", "Together these used 87 vCPU-minutes."]}}